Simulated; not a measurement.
{"formula": "CsPbScI6", "space_group": "P312", "property": "effective masses", "method": {"name": "r²SCAN+rVV10 without spin–orbit coupling or phonons, as the bare bands' conductivity masses, averaged over each edge's carriers at 300 K", "program": "The DFT code and BoltzTraP2 26.3.1"}, "notes": ["A carrier's mass is the harmonic mean over directions.", "The distance to the next band is the least at one k-point, among the states within 0.1 eV of the edge.", "A density-of-states mass gives the effective density of states at 300 K, and can lie under the conductivity mass where a band isn't parabolic.", "Spin–orbit coupling on its heavy atoms can change the masses markedly.", "Coordinates of k are in the reciprocal axes of the conventional cell.", "The remaining notes are on the crystal's structure and ground state.", "The gap of a halide in r²SCAN+rVV10 is typically 25 to 35% too narrow, by our tests.", "With spin–orbit coupling a gap in r²SCAN+rVV10 is usually too narrow, so it needn't be nearer the real one than the gap without."], "caution": "Some of these results are doubtful; see the notes after them.", "structure": {"cell": {"a": 7.948, "c": 8.059}, "sites": [["Cs", "1a", 0, 0, 0], ["Pb", "1d", "1/3", "2/3", 0.5], ["Sc", "1f", "2/3", "1/3", 0.5], ["I", "6l", 0.3859, 0.0295, 0.714]], "relaxed_in": "r²SCAN+rVV10", "starting_structure": "a calculated one from the Alexandria database"}, "values": {"electron_mass_mₑ": 24, "electron_masses_by_direction_mₑ": {"in the ab plane": 26, "along c": 22}, "electron_density_of_states_mass_mₑ": 19, "effective_density_of_conduction_states_at_300_K_per_cm3": 2.1e+21, "conduction_bottom_at": "near k = (0.49, −0.24, 0.06)", "distance_to_the_next_conduction_band_eV": 0.0, "hole_mass_mₑ": 6.6, "hole_masses_by_direction_mₑ": {"in the ab plane": 5.2, "along c": 14}, "hole_density_of_states_mass_mₑ": 8.4, "effective_density_of_valence_states_at_300_K_per_cm3": 6.1e+20, "valence_top_at": "near k = (0.33, 0.33, 0.33)", "distance_to_the_next_valence_band_eV": 0.26}, "ground_state": {"method": "r²SCAN+rVV10", "program": "dft", "energy_above_hull_meV_per_atom": 62, "magnetic_order": "none"}, "notes_on_the_results": {"notes": ["HSE06 puts the conduction bottom at K, so the electrons' masses may differ from these."], "on_the_method": {"known_error": "We have no test on bands as narrow as its electrons' and holes', whose masses depend strongly on the functional, and whose real carriers often hop as small polarons."}}, "run_times": {"this_property": ["r²SCAN+rVV10 single point with band energies, 2 runs (9 atoms, 3×3×3 k-mesh): 9 s (bands at 2 k-points) and 30 s (bands at 24 k-points) on 4 vCPUs (Intel Xeon).", "r²SCAN+rVV10 single point with band energies, 4 runs (9 atoms, 3×3×3 k-mesh): from 16 s (bands at 146 k-points) to 42 s (bands at 320 k-points) on 16 vCPUs (Intel Xeon), summing to 1.9 min.", "BoltzTraP2, band interpolation and Boltzmann transport (9 atoms, 7 bands, 331 irreducible k-points): 4 s on 4 vCPUs (AMD EPYC).", "Together these used 33 vCPU-minutes."]}}